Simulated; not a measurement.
{"formula": "FrRb4I5", "space_group": "R-3m", "property": "refractive index and optical absorption", "method": {"name": "r²SCAN+rVV10 by independent particles, moved to HSE06's gap, without excitons, local fields, phonons or spin–orbit coupling", "program": "dft", "known_error": "In our tests on 54 crystals with direct gaps over 1.2 eV, it missed the refractive index measured below the gap by 3% on average, while Abbe numbers were about a quarter too high, and absorption near the edge was often only half the measured."}, "notes": ["The onsets rest on HSE06's gap, which is too narrow in such halides, and leave out excitons, which lower a real edge and so take back part of that error. In our tests on five, that gap lay from 1.5 eV under the measured edge of absorption to 0.3 above it.", "The remaining notes are on the crystal's structure and ground state.", "Nearly all the compounds of Fr from which the hull is built are copies of like elements' compounds, so a missing competing phase is likelier than usual.", "The gap of a halide in r²SCAN+rVV10 is typically 25 to 35% too narrow, by our tests.", "With spin–orbit coupling a gap in r²SCAN+rVV10 is usually too narrow, so it needn't be nearer the real one than the gap without."], "caution": "Some of these results are doubtful; see the notes after them.", "structure": {"cell": {"a": 5.22, "c": 64.474}, "sites": [["Fr", "3a", 0, 0, 0], ["Rb", "6c", 0, 0, 0.1989], ["Rb", "6c", 0, 0, 0.4033], ["I", "3b", 0, 0, 0.5], ["I", "6c", 0, 0, 0.1022], ["I", "6c", 0, 0, 0.2955]], "relaxed_in": "r²SCAN+rVV10", "starting_structure": "a guess, made by putting other elements into another crystal's structure, with its cell estimated from like compounds, by learned potentials and a fit to DFT's volumes"}, "values": {"refractive_index_at_long_wavelengths": 1.7, "electronic_permittivity": 2.91, "refractive_index_at_589_nm": 1.74, "birefringence_at_long_wavelengths": 0.003, "birefringence_at_589_nm": 0.004, "abbe_number": 27, "onset_of_direct_absorption_at_1_per_μm_eV": 4.81, "onset_above_band_gap_eV": 0.02, "onset_of_direct_absorption_at_10_per_μm_eV": 5.58, "direct_absorption_at_589_nm_per_μm": 0, "efficiency_of_an_ideal_solar_cell_0.5_μm_thick_by_direct_absorption_percent": 0.0}, "ground_state": {"method": "r²SCAN+rVV10", "program": "dft", "energy_above_hull_meV_per_atom": 13, "magnetic_order": "none"}, "notes_on_the_results": {"notes": ["Every transition is moved up by 0.52 eV, which makes the least direct gap 4.78 eV, as in HSE06. That is also its band gap.", "The transition across r²SCAN+rVV10's least direct gap, at Γ, is allowed: its Kane energy 2|p|²/m is 6.83 eV, as a mean over polarisations (6.6 across c and 7.3 along c). That is summed over the 3 transitions within about 0.03 eV of the lowest.", "The polarisations' onsets lie close together: their spread, from where one reaches 1 per μm to where all do, is 0.02 eV.", "Up to 12 eV, the mean ε₂, smoothed by 0.1 eV, has peaks of 5.0 at 7.1 eV and 4.9 at 8.8 eV.", "Spin–orbit coupling, which is left out, narrows the least direct gap by 0.34 eV, and may move the onsets by as much."]}, "run_times": {"this_property": ["HSE06 single point with band energies (10 atoms, 16 k-points, bands at 2 k-points): 26 s on 32 vCPUs (Intel Xeon).", "r²SCAN+rVV10 single point with independent-particle optics, 2 runs (10 atoms, 49 k-points): 74 s (1 k-point for the optics, 36 empty bands) and 7.0 min (82 empty bands, k·p interpolation between the k-points) on 4 vCPUs (Intel Xeon).", "Together these used 47 vCPU-minutes."]}}